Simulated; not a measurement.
{"formula": "In6GaBi2", "space_group": "C2/m", "property": "Bader charges", "method": {"name": "r²SCAN+rVV10, with Bader's analysis of the density", "program": "our DFT code", "known_error": "In our tests on over 100 crystals, our DFT code's and VASP's mean charges of an element differed by 0.01 e in the median, and by about 0.3 e at most, in perchlorates, where our DFT code's match a calculation with all the electrons."}, "notes": ["A Bader charge is not an oxidation state: in a salt it's usually smaller, and in an alloy it also counts how the atoms share the space.", "Our own script averages the atoms' charges, and gives any maximum of the density on a bond between two like atoms of a non-metal or metalloid to those atoms.", "Electrons between the atoms, as in an electride, count as an atom's unless the density has a maximum there.", "The values leave out spin–orbit coupling."], "caution": "The crystal's structure or ground state is in some doubt; see the notes after the results.", "structure": {"cell": {"a": 13.069, "b": 4.388, "c": 9.93, "beta": 121.06}, "sites": [["In", "4i", 0.0163, 0, 0.6966], ["In", "4i", 0.343, 0, 0.0373], ["In", "4i", 0.3567, 0, 0.3984], ["Ga", "2a", 0, 0, 0], ["Bi", "4i", 0.341, 0, 0.7229]], "relaxed_in": "r²SCAN+rVV10", "starting_structure": "a calculated one from the Alexandria database"}, "values": {"mean_charges_e": {"In": 0.11, "Ga": -0.06, "Bi": -0.29}, "mean_basin_volumes_Å3": {"In": 26.0, "Ga": 22.3, "Bi": 32.9}}, "ground_state": {"method": "r²SCAN+rVV10", "program": "our DFT code", "energy_above_hull_meV_per_atom": 67, "magnetic_order": "none"}, "notes_on_the_results": {"notes": ["The remaining notes are on the crystal's structure and ground state.", "The crystal's relaxation moved far from the starting structure."]}, "run_times": {"this_property": ["Our DFT code, r²SCAN+rVV10 single point with Bader charges (9 atoms, 432 k-points): 18 s on 16 vCPUs (AMD EPYC)."]}}